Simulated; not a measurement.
{"formula": "CaAuSn", "space_group": "Pnma", "property": "optical response and colour of a metal", "method": {"name": "r²SCAN", "program": "dft", "known_error": "In our tests on 21 metals, its reflectance near 633 nm missed the measured one by 4 percentage points in the median, but by 19 to 28 in copper, TiN and AuAl₂, and in an earlier test by 38 in VN."}, "notes": ["The spectrum is that of independent particles, without local fields or spin–orbit coupling. The free electrons' damping isn't calculated, but taken as 0.1 eV. The transitions between bands are smeared by 0.1 eV, and their lifetimes, which would smooth peaks and dips, are left out.", "A reflectance is a flat surface's at normal incidence, and the colour is that of its mirror reflection in daylight. They and ε are means over polarisations. The film is free-standing and has that mean ε, and the sunlight is AM1.5G. The sphere is far smaller than the wavelength, and a value for a range is a mean over photon energy. The dip is the lowest clear local minimum from 390 to 750 nm, and its place is only rough.", "r²SCAN puts the filled d bands of Au too high, so any transitions from them begin too low, in a true metal by some tenths of an eV.", "The lowest plasmon is taken as the first energy at which ε₁ rises through zero with an ε₂ under 2, or under 5 if that zero is sharp. The strongest peak of energy loss can lie far higher. Over 8 eV ε₁ often grazes zero, so the plasmon can be many eV wide, and another zero could have counted. Its energy hasn't been tested against measurement."], "structure": {"cell": {"a": 37.133, "b": 4.734, "c": 8.18}, "sites": [["Ca", "4c", 0.0009, 0.25, 0.2164], ["Ca", "4c", 0.0999, 0.25, 0.2911], ["Ca", "4c", 0.1992, 0.25, 0.2098], ["Ca", "4c", 0.2987, 0.25, 0.2883], ["Ca", "4c", 0.3999, 0.25, 0.2079], ["Au", "4c", 0.0552, 0.25, 0.9149], ["Au", "4c", 0.1448, 0.25, 0.9133], ["Au", "4c", 0.2408, 0.25, 0.5843], ["Au", "4c", 0.3398, 0.25, 0.913], ["Au", "4c", 0.4599, 0.25, 0.9139], ["Sn", "4c", 0.041, 0.25, 0.5864], ["Sn", "4c", 0.1598, 0.25, 0.5852], ["Sn", "4c", 0.2605, 0.25, 0.9117], ["Sn", "4c", 0.3602, 0.25, 0.5843], ["Sn", "4c", 0.4403, 0.25, 0.5848]], "relaxed_in": "r²SCAN", "starting_structure": "a measured one from the Crystallography Open Database"}, "values": {"unscreened_plasma_energy_of_free_electrons_eV": 3.1, "least_unscreened_plasma_energy_over_polarisations_eV": 2.35, "polarisation_of_plasmon_and_onset": "along b", "lowest_plasmon_eV": 11.74, "interband_onset_eV": null, "reflectance_percent": {"450 nm": 54, "550 nm": 49, "633 nm": 47, "650 nm": 47}, "permittivity_at_633_nm": {"ε1": 4.8, "ε2": 17}, "dip_in_reflectance": {"wavelength_nm": 620, "reflectance_percent": 47}, "interband_ε2": {"0.5 eV": 21, "0.75 eV": 18, "1 eV": 24, "1.25 eV": 22, "1.5 eV": 17, "2 eV": 17, "3 eV": 13, "5 eV": 5.6}, "colour_CIELAB": {"L*": 76, "a*": -2, "b*": -4, "C*": 5}, "sunlight_absorbed_by_an_opaque_piece_percent": 48, "daylight_through_a_10_nm_film_percent": 24, "width_of_hyperbolic_range_eV": 0.0, "absorption_of_a_small_sphere_in_water_um2_per_um3": {"400 to 700 nm": 15, "700 to 1350 nm": 6.2}, "mean_interband_ε2_from_800_to_2500_nm": 20}, "ground_state": {"method": "r²SCAN", "program": "dft", "energy_above_hull_meV_per_atom": 0, "magnetic_order": "none"}, "notes_on_the_results": {"notes": ["The free electrons' plasma energy is 3.10 eV (2.4 along a, 3.8 along b and 2.9 along c). The plasmon is given for light polarised along b, where the crystal conducts best. That polarisation's ε₁ first rises through zero at 0.78 eV, but with an ε₂ of 21 that is too damped to count as a plasmon. The lowest zero that is sharp, or has little loss, is the plasmon at 11.74 eV.", "Up to 8 eV, the mean ε₂ of the transitions between bands has a local peak of 25 at 1.1 eV. For light polarised along b, the ε₂ of the transitions between bands is already over 1 at 0.3 eV, the lowest energy that is looked at, so no onset is given. A clear window, in which it stays under 1 just above the plasmon, is looked for only where the plasmon lies under 5 eV.", "At 633 nm, by axis, ε is 2.5 + 22i along a, 6.2 + 14i along b and 5.7 + 16i along c. Depending on the polarisation, it reflects 53% along a, 42% along b and 45% along c, a contrast of 11 points.", "The absorption of a small sphere of it in water has no strong, clear peak between 0.5 and 5 eV, but rises to 87 μm² per μm³ by 5 eV. The sphere's plasmon needs ε₁ near −3.5 and a small ε₂.", "From 2.21 eV to 2.62 eV, ε₁ is negative for one polarisation and positive for another, and that is the widest of several such stretches. But to count as hyperbolic it has to be larger in size than ε₂ in both, and no such range is 0.05 eV wide. Within that stretch it comes nearest at 2.48 eV, where ε is −3.6 + 16i along a, 2.6 + 23i along b and 5.0 + 22i along c."]}, "run_times": {"this_property": ["r²SCAN single point with independent-particle optics (60 atoms, 48 k-points, 24-point k-mesh for the optics, 931 bands, k·p interpolation between the k-points): 16 min on 16 vCPUs (Intel Xeon)."]}}